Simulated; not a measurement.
{"formula": "InZr2S4", "space_group": "P2/m", "property": "Bader charges", "method": {"name": "r²SCAN+rVV10, with Bader's analysis of the density", "program": "our DFT code", "known_error": "In our tests on over 100 crystals, our DFT code's and VASP's mean charges of an element differed by 0.01 e in the median, and by about 0.3 e at most, in perchlorates, where our DFT code's match a calculation with all the electrons."}, "notes": ["A Bader charge is not an oxidation state: in a salt it's usually smaller, and in an alloy it also counts how the atoms share the space.", "Our own script averages the atoms' charges, and gives any maximum of the density on a bond between two like atoms of a non-metal or metalloid to those atoms.", "Electrons between the atoms, as in an electride, count as an atom's unless the density has a maximum there."], "structure": {"cell": {"a": 6.279, "b": 3.613, "c": 7.766, "beta": 92.15}, "sites": [["In", "1a", 0, 0, 0], ["Zr", "1c", 0, 0, 0.5], ["Zr", "1h", 0.5, 0.5, 0.5], ["S", "2m", 0.3242, 0, 0.3055], ["S", "2n", 0.1759, 0.5, 0.6957]], "relaxed_in": "r²SCAN+rVV10", "starting_structure": "a calculated one from the Alexandria database"}, "values": {"mean_charges_e": {"In": 0.7, "Zr": 2.06, "S": -1.21}, "mean_basin_volumes_Å3": {"In": 30.0, "Zr": 12.6, "S": 28.4}}, "ground_state": {"method": "r²SCAN+rVV10", "program": "our DFT code", "energy_above_hull_meV_per_atom": 43, "magnetic_order": "none"}, "notes_on_the_results": {"notes": ["The basins leave out 4% of the cell, where the density is under 0.001 electrons per bohr³."]}, "run_times": {"this_property": ["Our DFT code, r²SCAN+rVV10 single point with Bader charges (7 atoms, 490 k-points): 10 s on 16 vCPUs (AMD EPYC)."]}}